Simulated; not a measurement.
{"formula": "CoPdAu", "space_group": "P4/nmm", "property": "band gap", "method": {"name": "HSE06, without phonons or spin–orbit coupling", "program": "dft", "known_error": "In our tests HSE06 closed several narrow gaps, of up to 0.3 eV, and an optical one of 0.75 eV. A zero can also be false where the real crystal has a lower symmetry."}, "notes": ["The remaining notes are on the crystal's structure and ground state.", "r²SCAN puts the magnetic metals Cr, Fe and Co too low in energy beside many of their compounds, so one that has been made can seem unstable, most of all where that element is among its competing phases.", "r²SCAN can give a metal moments that are too large, or that the real one lacks, and can choose the wrong order."], "caution": "The crystal's structure or ground state is in some doubt; see the notes after the results.", "values": {"band_gap_eV": 0.0}, "structure": {"origin_choice": 2, "cell": {"a": 2.909, "c": 10.386}, "sites": [["Co", "2c", 0.25, 0.25, 0.0574], ["Pd", "2c", 0.25, 0.25, 0.7879], ["Au", "2c", 0.25, 0.25, 0.4008]], "relaxed_in": "r²SCAN", "starting_structure": "a calculated one from the Alexandria database"}, "ground_state": {"method": "r²SCAN", "program": "dft", "energy_above_hull_meV_per_atom": 53, "band_gap_eV": 0.0, "band_gap_with_spin_orbit_eV": 0.0, "magnetic_order": "ferromagnetic", "kind_of_order_is_decided_in_this_method": false}, "notes_on_the_results": {"notes": ["Neither spin has a gap at the Fermi level in HSE06.", "The remaining notes are on the crystal's structure and ground state.", "The magnetic order is undecided, since the lowest states are too close to rank with confidence."]}, "run_times": {"this_property": ["HSE06 single point with band energies (6 atoms, 243 k-points, bands at 8 k-points, spin-polarised): 37 s on 16 vCPUs (AMD EPYC).", "HSE06 single point (6 atoms, 243 k-points, spin-polarised): 28 s on 16 vCPUs (AMD EPYC).", "Together these used 17 vCPU-minutes."]}}